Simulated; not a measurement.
{"formula": "CaSn4Te5", "space_group": "I4/mmm", "property": "band gap", "method": {"name": "HSE06, without phonons or spin–orbit coupling, but for the values that name the coupling", "program": "dft"}, "notes": ["HSE06's band edges were sought on its k-mesh, at points where the ground state's bands lie at or near their edges, and where its own levels pointed to a narrower gap. So a place that symmetry doesn't fix is usually taken from those bands, and is only rough.", "The change that spin–orbit coupling makes to the gap is from HSE06 made self-consistent with it.", "In our tests on 16 gaps under 4 eV, HSE06 with the coupling was 0.2 eV narrower than measured on average, and it can be 1 eV narrower in an ionic crystal.", "Coordinates of k are in the reciprocal axes of the conventional cell.", "The remaining notes are on the crystal's structure and ground state.", "The ground state's two gaps alone don't show whether spin–orbit coupling has inverted the bands."], "caution": "Some of these results are doubtful; see the notes after them.", "structure": {"cell": {"a": 4.479, "c": 31.822}, "sites": [["Ca", "2a", 0, 0, 0], ["Sn", "4e", 0, 0, 0.2007], ["Sn", "4e", 0, 0, 0.3997], ["Te", "2b", 0, 0, 0.5], ["Te", "4e", 0, 0, 0.1003], ["Te", "4e", 0, 0, 0.3]], "relaxed_in": "r²SCAN+rVV10", "starting_structure": "a calculated one, made by putting other elements into a structure from the Materials Project or the Crystallography Open Database and relaxing it with the learned potential PET-OMat"}, "values": {"band_gap_eV": 0.53, "gap_type": "direct", "valence_top_at": "near k = (0.47, 0, 0)", "conduction_bottom_at": "near k = (0.47, 0, 0)", "least_direct_gap_eV": 0.53, "band_gap_with_spin_orbit_eV": 0.32, "least_direct_gap_with_spin_orbit_eV": 0.32}, "ground_state": {"method": "r²SCAN+rVV10", "program": "dft", "energy_above_hull_meV_per_atom": 10, "band_gap_eV": 0.37, "band_gap_with_spin_orbit_eV": 0.17, "magnetic_order": "none"}, "notes_on_the_results": {"notes": ["In so narrow a gap the coupling may have inverted the bands, which this calculation doesn't check."], "on_the_method": {"known_error": "In our tests on 27 semiconductors to which it gave under 1 eV, HSE06 missed the measured gap by 0.2 eV on average."}}, "run_times": {"this_property": ["HSE06 single point with band energies, 2 runs (10 atoms): 33 s (25 k-points, bands at 5 k-points) and 39 s (49 k-points, bands at 6 k-points) on 16 vCPUs (AMD EPYC).", "HSE06+SOC single point with band energies, 4 runs (10 atoms, 49 k-points): from 2.4 min (bands at 11 k-points) to 4.2 min (bands at 10 k-points) on 32 vCPUs (AMD EPYC), summing to 12 min.", "Together these used 6.6 vCPU-hours."]}}